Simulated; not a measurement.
{"formula": "NaTlCaCl4", "space_group": "Imma", "property": "refractive index and optical absorption", "method": {"name": "r²SCAN with spin–orbit coupling, by independent particles, with the shift that would give HSE06's gap without the coupling, and without excitons, local fields or phonons", "program": "dft", "known_error": "In our tests it missed 15 measured gaps of compounds of Tl, Pb or Bi by 0.4 eV on average, mostly too low, and eight refractive indices were 4% too high."}, "notes": ["Each transition is smeared by 0.1 eV, which limits how well an onset is placed.", "In our tests on five halides of Tl or Pb, HSE06's gap with the coupling was 0.4 to 1.0 eV narrower than the measured one.", "The remaining notes are on the crystal's structure and ground state.", "Without spin–orbit coupling, the gap in r²SCAN+rVV10 of a halide of Tl or Pb is typically about 10% too narrow.", "With spin–orbit coupling a gap in r²SCAN+rVV10 is usually too narrow, so it needn't be nearer the real one than the gap without."], "caution": "The crystal's structure or ground state is in some doubt; see the notes after the results.", "values": {"refractive_index_at_long_wavelengths": 1.75, "electronic_permittivity": 3.07, "refractive_index_at_589_nm": 1.79, "refractive_index_at_589_nm_by_polarisation": {"along a": 1.81, "along b": 1.78, "along c": 1.79}, "birefringence_at_long_wavelengths": 0.018, "birefringence_at_589_nm": 0.022, "abbe_number": 27, "onset_of_direct_absorption_at_1_per_μm_eV": 4.99, "onset_above_band_gap_eV": 0.16, "onset_of_direct_absorption_at_10_per_μm_eV": 5.0, "direct_absorption_at_589_nm_per_μm": 0, "efficiency_of_an_ideal_solar_cell_0.5_μm_thick_by_direct_absorption_percent": 0.0}, "structure": {"cell": {"a": 8.428, "b": 9.609, "c": 10.014}, "sites": [["Na", "4a", 0, 0, 0], ["Tl", "4e", 0, 0.25, 0.686], ["Ca", "4c", 0.25, 0.25, 0.25], ["Cl", "8h", 0, 0.0663, 0.2673], ["Cl", "8i", 0.2036, 0.25, -0.0169]], "relaxed_in": "r²SCAN+rVV10", "starting_structure": "a calculated one from the Alexandria database"}, "ground_state": {"method": "r²SCAN+rVV10", "program": "dft", "energy_above_hull_meV_per_atom": 65, "magnetic_order": "none"}, "notes_on_the_results": {"notes": ["Every transition is moved up by 0.52 eV, which without the coupling would make the least direct gap 5.37 eV, as in HSE06. The coupling narrows r²SCAN's least direct gap by 0.38 eV, to 4.48 eV, which the shift makes 4.99 eV. It narrows r²SCAN's band gap by 0.38 eV, and the same change turns the 5.21 eV in HSE06 into 4.83 eV.", "Up to 12 eV, the mean ε₂, smoothed by 0.1 eV, has peaks of 2.8 at 5.3 eV, 3.4 at 6.4 eV, 4.5 at 7.9 eV and 3.0 at 10.2 eV.", "Without the coupling, by the same functional and shift, absorption would reach 1 per μm at 5.37 eV, which is 0.16 eV above its band gap of 5.21 eV; the index at 589 nm would be 1.78; the Abbe number would be 29.7; a film's efficiency would be 0.0%.", "The remaining notes are on the crystal's structure and ground state.", "The crystal's relaxation moved far from the starting structure."]}, "run_times": {"this_property": ["r²SCAN single point, 2 runs (14 atoms): 10 s (3×3×3 k-mesh) and 20 s (96 k-points) on 4 vCPUs (Intel Xeon).", "r²SCAN single point with band energies, 2 runs (14 atoms, 3×3×3 k-mesh): 10 s (bands at 56 k-points) and 11 s (bands at 70 k-points) on 16 vCPUs (Intel Xeon).", "r²SCAN single point with band energies (14 atoms, 3×3×3 k-mesh, bands at 30 k-points): 19 s on 4 vCPUs (Intel Xeon).", "HSE06 single point with band energies (14 atoms, 16 k-points, bands at 7 k-points): 22 s on 16 vCPUs (Intel Xeon).", "r²SCAN+SOC single point with band energies (14 atoms, 3×3×3 k-mesh, with a search for the band edges over many further k-points): 20 s on 16 vCPUs (Intel Xeon).", "r²SCAN+SOC single point with independent-particle optics (14 atoms, 45 k-points, 1,215-point k-mesh for the optics, 284 bands): 11 min on 16 vCPUs (Intel Xeon).", "r²SCAN single point with independent-particle optics (14 atoms, 45 k-points, 1,215-point k-mesh for the optics, 142 bands): 67 s on 16 vCPUs (Intel Xeon).", "r²SCAN single point with independent-particle optics (14 atoms, 45 k-points, 142 bands, k·p interpolation between the k-points): 86 s on 4 vCPUs (Intel Xeon).", "Together these used 3.7 vCPU-hours."]}}